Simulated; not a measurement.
{"formula": "Hf2PdSb3", "space_group": "P-4m2", "property": "dilute substitutional solute", "of": {"solute": "W"}, "method": {"name": "r²SCAN supercell, relaxed in a fixed cell and corrected for its strain", "program": "dft", "known_error": "In pure non-magnetic metals, plain r²SCAN missed 22 measured heats of solution by 0.13 eV on average and up to 0.5, 32 changes of volume by 0.6 Å³ and up to 3.8, with transition metals' the worst, and 18 bindings with a vacancy by 0.07 eV and up to 0.2, and all three heats at saturation were 0.3 to 0.7 eV too high; no compound was checked."}, "notes": ["One atom of W took the place of one of Hf or Pd or Sb in a supercell of 48 atoms that repeats every 11.1 Å, and the atoms were relaxed in the fixed cell. Each of four unlike sites was calculated.", "An element's sites are numbered in the order in which the structure lists them.", "The values leave out spin–orbit coupling."], "caution": "Some of these results are doubtful; see the notes after them.", "structure": {"cell": {"a": 3.934, "c": 8.568}, "sites": [["Hf", "2g", 0, 0.5, 0.2622], ["Pd", "1a", 0, 0, 0], ["Sb", "1b", 0.5, 0.5, 0], ["Sb", "2g", 0, 0.5, 0.6209]], "relaxed_in": "r²SCAN", "starting_structure": "a calculated one from the Materials Project"}, "values": {"replaces": "Hf", "heat_of_solution_from_its_element_eV": 1.49, "chemical_potential_of_the_replaced_atom_for_that_heat_from_its_element_eV": -1.07, "heat_of_solution_at_saturation_eV": 1.49, "change_of_volume_Å3_per_solute_atom": -9.2}, "ground_state": {"method": "r²SCAN", "program": "dft", "energy_above_hull_meV_per_atom": 91, "magnetic_order": "none"}, "notes_on_the_results": {"notes": ["Its heat of solution on Hf is 1.49 eV, counted from bcc W (space group Im-3m). By these energies the host lies above a mixture of other phases, and so can't grow in equilibrium. The conditions that those would set stand in for its growth, with a chemical potential, counted from the element at 0 K, of −1.07 eV for Hf. The heat would be 1.90 eV on Pd, 3.07 eV on Sb1 and 3.93 eV on Sb2. None of the compounds of W that were calculated would form first in that growth, so the heat at saturation is the same. The higher the heat at saturation, the less dissolves. The host lies 91 meV per atom above its competing phases of other formulas, and is taken as level with them for the chemical potentials, which is a convention: setting them by the host and some of those phases could move a heat by many times that much.", "With the W on Hf, relaxing moves the nearest atoms: 7 Sb by 0.10 Å inwards on average; 2 Pd by 0.06 Å inwards. The W ends 0.04 Å off the site, and as nearest neighbours has 7 Sb at 2.86 to 2.93 Å and 2 Pd at 2.95 Å. By the cell's stress and the host's bulk modulus, each atom of W would shrink the crystal by 9.2 Å³, or 42% of a mean atom's volume. For the fixed cell's strain, 0.02 eV has been taken off its energy there. The W has next to no moment.", "On Pd the W would change the volume by +1.9 Å³, ends 0.65 Å off the site, and has 5 Sb at 2.74 to 3.00 Å, 3 Hf at 2.83 to 2.98 Å and 1 Pd at 3.07 Å. On Sb1 it would change the volume by −5.8 Å³, and has 4 Pd at 2.64 Å and 4 Hf at 3.00 Å. On Sb2 it would change the volume by −2.8 Å³, ends 0.86 Å off the site, and has 4 Hf at 2.80 Å, 2 Pd at 3.02 Å and 2 Sb at 3.02 Å.", "No site between the atoms was calculated. Each cell was relaxed again after the W had been pushed 0.3 Å off its place, so that no symmetry could hold it. That lowered the cell's energy by 0.21 eV for the lone W on Pd, and the results above are for that form. A lower form may still have been missed. Zero-point motion and the entropy of vibrations are left out."]}, "run_times": {"this_property": ["Choice of a supercell: 2 s on 16 vCPUs (AMD EPYC).", "r²SCAN single point, 3 runs (6 atoms, 1,024 k-points): 17 to 20 s each on 4 vCPUs (AMD EPYC), summing to 55 s.", "r²SCAN single point, 10 runs (48 atoms): from 34 s (16 k-points, spin-polarised) to 3.1 min (128 k-points) on 16 vCPUs, summing to 18 min.", "r²SCAN relaxation in a fixed cell, 13 runs (48 atoms, 16 k-points): from 23 s (4 steps) to 3.5 min (7 steps) on 16 vCPUs, summing to 18 min.", "Together these used 9.7 vCPU-hours.", "Its runs, timed or not, include those on the perfect crystal, but not any shared ones behind its elements' energies and its competing phases."]}}